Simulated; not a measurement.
{"formula": "CsRhUSe3", "space_group": "Cmcm", "property": "altermagnetism and spin splitting", "method": {"name": "r²SCAN+rVV10", "program": "dft", "known_error": "Its classing of a given order agreed with a second analysis for all 137 antiferromagnets in our tests, so it is as sure as the calculated order and structure."}, "notes": ["The values leave out spin–orbit coupling.", "The remaining notes are on the crystal's structure and ground state.", "A partly filled 5f shell has several states in r²SCAN, and a calculation can end in one that is up to 0.1 eV per atom above the lowest, with another gap and another ranking of the magnetic orders.", "The moments on uranium are the spins alone, without the orbital moment, which opposes the spin and is usually as large or larger. The real moments on uranium, and their order, may be quite different, or they may vanish.", "r²SCAN puts the filled 5f levels of uranium too high and the empty ones too low, which can close a gap.", "r²SCAN+rVV10 can give a metal moments that are too large, or that the real one lacks, and can choose the wrong order."], "caution": "The crystal's structure or ground state is in some doubt; see the notes after the results.", "values": {"is_altermagnet": false, "largest_spin_moment_within_a_sphere_μB": 1.61, "best_other_order_less_best_altermagnet_meV_per_magnetic_atom": -14}, "structure": {"cell": {"a": 3.834, "b": 16.452, "c": 10.446}, "sites": [["Cs", "4c", 0, 0.2563, 0.25], ["Rh", "4c", 0, 0.53, 0.25], ["U", "4a", 0, 0, 0], ["Se", "4c", 0, 0.9384, 0.25], ["Se", "8f", 0, 0.3784, 0.5551]], "relaxed_in": "r²SCAN+rVV10", "starting_structure": "a calculated one from the Alexandria database"}, "ground_state": {"method": "r²SCAN+rVV10", "program": "dft", "energy_above_hull_meV_per_atom": 29, "magnetic_order": "antiferromagnetic", "kind_of_order_is_decided_in_this_method": false}, "notes_on_the_results": {"notes": ["In the calculated order, spins are parallel out to 7.67 Å, and opposed in all of the U–U pairs at 8.45 Å and in none at 9.28 Å. The real crystal's pattern can be another.", "It isn't an altermagnet, since a translation takes one spin's atoms to the other's, which makes the two spins' bands the same at every k-point. Of the orders that were searched, the best altermagnet lies 14 meV per U higher. That compares the best order of each sort on the structure and k-points of the search's rougher runs, and so leaves out what each gains by relaxing.", "The remaining notes are on the crystal's structure and ground state.", "The magnetic order is undecided, since the lowest states are too close to rank with confidence."]}}